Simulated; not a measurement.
{"formula": "Ta2RhIrGe2", "space_group": "Pm", "property": "Mössbauer parameters", "of": {"nucleus": "193Ir"}, "method": {"name": "r²SCAN", "program": "dft", "known_error": "These runs use's own PAW data, which differ from the ground state's."}, "notes": ["Spin–orbit coupling is left out, which can move the gradients at and beside Ta and Ir. In our tests it moved some heavy elements' by next to nothing, and Bi's in Bi₂Se₃ by over half.", "The remaining notes are on the crystal's structure and ground state.", "In an intermetallic compound, boride, carbide or silicide of a transition metal, the gap in r²SCAN can be too wide as well as too narrow."], "structure": {"cell": {"a": 7.299, "b": 4.214, "c": 13.975, "beta": 100.02}, "sites": [["Ta", "1a", 0, 0, 0], ["Ta", "1a", 0.2488, 0, 0.7499], ["Ta", "1a", 0.4988, 0, 0.5003], ["Ta", "1a", 0.7496, 0, 0.2487], ["Ta", "1b", 0.0012, 0.5, 0.5005], ["Ta", "1b", 0.2493, 0.5, 0.2486], ["Ta", "1b", 0.5, 0.5, 0.0006], ["Ta", "1b", 0.7513, 0.5, 0.7507], ["Rh", "1a", 0.1871, 0, 0.5628], ["Rh", "1a", 0.6875, 0, 0.0616], ["Rh", "1a", 0.9376, 0, 0.8131], ["Rh", "1b", 0.1867, 0.5, 0.0616], ["Ir", "1a", 0.4373, 0, 0.3122], ["Ir", "1b", 0.4376, 0.5, 0.8129], ["Ir", "1b", 0.6879, 0.5, 0.5627], ["Ir", "1b", 0.9373, 0.5, 0.3124], ["Ge", "1a", 0.1252, 0, 0.3758], ["Ge", "1a", 0.3742, 0, 0.1232], ["Ge", "1a", 0.6269, 0, 0.8757], ["Ge", "1a", 0.8771, 0, 0.6262], ["Ge", "1b", 0.1231, 0.5, 0.8753], ["Ge", "1b", 0.3729, 0.5, 0.6247], ["Ge", "1b", 0.6247, 0.5, 0.3749], ["Ge", "1b", 0.8743, 0.5, 0.1233]], "relaxed_in": "r²SCAN", "starting_structure": "a calculated one from the Open Quantum Materials Database"}, "values": {"sites": {"Ir1": {"isomer_shift_mm_per_s": 1.39, "quadrupole_splitting_mm_per_s": 0.17, "Vzz_1e21_V_per_m2": 1.07, "asymmetry": 0.46, "Vzz_axis": "along its bonds to Ge and Ta"}, "Ir2": {"isomer_shift_mm_per_s": 1.41, "quadrupole_splitting_mm_per_s": -0.09, "Vzz_1e21_V_per_m2": -0.56, "asymmetry": 0.7, "Vzz_axis": "at 50° to its shortest bond (to Ta)"}, "Ir3": {"isomer_shift_mm_per_s": 1.39, "quadrupole_splitting_mm_per_s": -0.11, "Vzz_1e21_V_per_m2": -0.68, "asymmetry": 0.2, "Vzz_axis": "at 40° to its shortest bond (to Ta)"}, "Ir4": {"isomer_shift_mm_per_s": 1.39, "quadrupole_splitting_mm_per_s": 0.16, "Vzz_1e21_V_per_m2": 1.03, "asymmetry": 0.45, "Vzz_axis": "along its bonds to Ge and Ta"}}, "mean_isomer_shift_mm_per_s": 1.39}, "ground_state": {"method": "r²SCAN", "program": "dft", "energy_above_hull_meV_per_atom": 0, "magnetic_order": "none"}, "notes_on_the_results": {"notes": ["The parameters are for atoms at rest. Velocities are for the γ ray of 73 keV. The splitting has the sign of eQVzz, for the ground level's tabulated quadrupole moment Q of +751 mb (Stone, IAEA, INDC(NDS)-0833, 2021). A site's number counts its element's sites in the structure's order.", "By Löwdin's projections in the DFT code, Ir1's d orbitals hold 7.93 electrons, and dxy + dx²−y² − (dxz + dyz)/2 − dz² is 0.00, with z along the axis of Vzz; Ir3's d orbitals hold 7.93 electrons, and dxy + dx²−y² − (dxz + dyz)/2 − dz² is 0.00, with z along the axis of Vzz; Ir4's d orbitals hold 7.93 electrons, and dxy + dx²−y² − (dxz + dyz)/2 − dz² is +0.01, with z along the axis of Vzz. These counts move charge from anions to cations, so they compare only between sites with like neighbours, and to about 0.03 electron. A positive imbalance makes Vzz more positive, but uneven p orbitals, which aren't counted, often outweigh it.", "The isomer shift is against Ir metal, from the density at the nucleus by a straight line that is fitted to the measured shifts of 7 sites. So few sites make the known error itself unsure, and five of them are complex ions, which we calculated in salts of our own choice."]}, "run_times": {"this_property": ["r²SCAN single point with electric field gradients (24 atoms, 100 k-points): 5.4 min on 4 vCPUs (Intel Xeon).", "r²SCAN single point (24 atoms, 100 k-points): 49 s on 16 vCPUs (AMD EPYC).", "Together these used 35 vCPU-minutes."]}}